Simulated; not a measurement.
{"formula": "Cu15Zn", "space_group": "P4/mmm", "property": "electric field gradients and quadrupole couplings", "method": {"name": "r²SCAN", "program": "dft", "known_error": "In our tests on 74 crystals, 83 quadrupole couplings of various elements lay typically 10% from the measured ones, and within 25% four times in five, though small ones can be far off."}, "caution": "Some of these results are doubtful; see the notes after them.", "structure": {"cell": {"a": 3.588, "c": 14.367}, "sites": [["Cu", "1a", 0, 0, 0], ["Cu", "1b", 0, 0, 0.5], ["Cu", "1c", 0.5, 0.5, 0], ["Cu", "2g", 0, 0, 0.2481], ["Cu", "2h", 0.5, 0.5, 0.2475], ["Cu", "4i", 0, 0.5, 0.1239], ["Cu", "4i", 0, 0.5, 0.3721], ["Zn", "1d", 0.5, 0.5, 0.5]], "relaxed_in": "r²SCAN", "starting_structure": "a guess, made by putting other elements into another crystal's structure, and relaxing or resizing it with learned potentials"}, "values": {"sites": null}, "ground_state": {"method": "r²SCAN", "program": "dft", "energy_above_hull_meV_per_atom": 1, "magnetic_order": "none"}, "notes_on_the_results": {"notes": ["The gradients are for atoms at rest. Vzz is the tensor's principal value of largest size, in 10²¹ V/m², and η its asymmetry. C_Q is the size of eQVzz/h, for ⁶³Cu, which has spin 3/2 and Q = −220 mb (Stone, IAEA, INDC(NDS)-0833, 2021). A site's number counts its element's sites in the structure's order. None is given as a value, since a gradient at Cu didn't settle.", "At Cu1, Vzz = +0.021 along c and η = 0, so ⁶³Cu has C_Q = 0.113 MHz and its NQR line at 0.057 MHz. A coarser mesh of k-points changes it by 79%.", "At Cu2, Vzz = −1.98 along c and η = 0, so ⁶³Cu has C_Q = 10.5 MHz and its NQR line at 5.26 MHz.", "At Cu3, Vzz is under 0.005 in size, and is counted as zero, though the site's symmetry allows a gradient.", "At Cu4, Vzz = +0.014 along c and η = 0, so ⁶³Cu has C_Q = 0.075 MHz and its NQR line at 0.037 MHz. A coarser mesh of k-points changes it by 261%.", "At Cu5, Vzz = +0.040 along c and η = 0, so ⁶³Cu has C_Q = 0.212 MHz and its NQR line at 0.106 MHz. A coarser mesh of k-points changes it by 86%.", "The gradient at Cu6 didn't settle, since its Vzz of about +0.04 changes by 0.05 on a coarser mesh of k-points.", "At Cu7, Vzz = −0.95 at right angles to c and η = 0.03, so ⁶³Cu has C_Q = 5.06 MHz and its NQR line at 2.53 MHz.", "By Löwdin's projections, Cu2's d orbitals hold 9.81 electrons, and dxy + dx²−y² − (dxz + dyz)/2 − dz² is 0.00, with z along the axis of Vzz; Cu5's d orbitals hold 9.81 electrons, and dxy + dx²−y² − (dxz + dyz)/2 − dz² is 0.00, with z along the axis of Vzz; Cu7's d orbitals hold 9.81 electrons, and dxy + dx²−y² − (dxz + dyz)/2 − dz² is 0.00, with z along the axis of Vzz. These counts move charge from anions to cations, so they compare only between sites with like neighbours, and to about 0.03 electron. A positive imbalance makes Vzz more positive, but uneven p orbitals, which aren't counted, often outweigh it.", "Vzz at other sites: Zn −0.12. Vzz at Zn is unsure, since it changes much with the k-points.", "At another element's site that isn't called unsure, a coarser mesh of k-points may change the gradient by up to a quarter, or by 0.04 × 10²¹ V/m² where it is small.", "The remaining notes are on the crystal's structure and ground state.", "An estimate puts this formula's other structure higher. It rests on a stored DFT result in the DFT code's r²SCAN+rVV10, shifted by a fit to the scale of the DFT code's r²SCAN. Only the shift depends on a structure that a learned potential relaxed."]}, "run_times": {"this_property": ["r²SCAN single point with electric field gradients (16 atoms, 972 k-points): 36 s on 16 vCPUs (Intel Xeon).", "r²SCAN single point with electric field gradients (16 atoms, 484 k-points): 53 s on 4 vCPUs (Intel Xeon).", "r²SCAN single point (16 atoms, 1,176 k-points): 50 s on 16 vCPUs (Intel Xeon).", "Together these used 26 vCPU-minutes."]}}